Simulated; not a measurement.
{"material": "amorphous Si₆₃La₃₇ oxynitride with 22% N", "nominal_atomic_percent": {"La": 14.04, "N": 13.65, "O": 48.4, "Si": 23.91}, "how_its_cells_were_made": "The learned potential PET-MAD-S 1.6 cooled 6 melts of about 101 atoms (starting temperature 3700 to 4300 K) at 81 to 95 K/ps, with its pressure corrected to DFT's, to 45% of their starting temperature, and then to 300 K in a few ps. VASP, in r²SCAN+rVV10 without spin, then relaxed each glass's atoms and volume at 0 K. Springs kept the hot anions from pairing. So fast a quench leaves more disorder than a real glass has, and the composition may really crystallise or unmix.", "cell": "Number 6 of 6. One cell's values scatter about the glass's.", "atoms_in_the_cell": {"La": 14, "N": 14, "O": 48, "Si": 24}, "structure": {"method": "A learned potential's quench, last relaxed in r²SCAN+rVV10 by our DFT code.", "cubic_cell_side_angstrom": 11.075, "positions_angstrom": {"La": [[0.52, 4.0, 5.4], [4.52, 8.36, 2.3], [6.85, 7.86, 7.62], [9.55, 4.96, 1.95], [9.19, 4.26, 8.49], [11.01, 8.61, 7.69], [3.5, 9.51, 5.93], [6.43, 5.36, 0.07], [6.58, 5.92, 4.03], [3.45, 1.65, 10.75], [7.85, 8.96, 0.32], [3.68, 1.42, 3.67], [1.29, 9.48, 0.23], [5.74, 1.48, 7.32]], "N": [[1.97, 2.2, 1.76], [0.53, 10.83, 1.99], [9.06, 7.99, 6.1], [9.55, 10.69, 6.33], [8.21, 3.66, 3.93], [0.97, 0.77, 10.72], [7.23, 3.45, 6.78], [2.05, 7.47, 7.26], [9.25, 6.71, 3.65], [10.83, 2.72, 9.26], [10.58, 9.23, 4.1], [9.35, 5.04, 5.97], [4.76, 3.83, 7.93], [7.64, 1.8, 1.62]], "O": [[2.54, 7.92, 4.6], [4.61, 8.0, 7.46], [6.13, 5.93, 6.34], [0.3, 6.17, 0.13], [9.73, 8.54, 1.58], [10.64, 8.45, 10.06], [1.74, 10.4, 7.3], [4.54, 0.06, 9.16], [5.9, 8.16, 4.5], [4.99, 10.41, 3.94], [4.84, 1.27, 1.49], [4.26, 6.04, 3.35], [5.79, 8.83, 10.0], [2.4, 3.86, 9.64], [0.28, 4.11, 3.0], [8.78, 6.56, 10.94], [6.22, 1.64, 3.52], [3.73, 6.12, 9.18], [2.18, 1.86, 8.3], [7.86, 9.92, 4.33], [4.66, 4.0, 10.61], [3.44, 1.03, 6.17], [4.96, 3.9, 4.7], [9.21, 0.95, 10.59], [3.14, 8.72, 9.4], [6.55, 10.3, 1.7], [0.73, 1.53, 6.25], [7.82, 0.94, 8.12], [0.31, 6.58, 5.48], [2.67, 3.74, 3.69], [0.91, 4.26, 7.53], [2.15, 5.01, 1.46], [6.58, 4.24, 2.12], [6.07, 10.16, 6.29], [0.53, 6.99, 2.53], [8.57, 3.66, 11.03], [1.96, 10.78, 4.26], [3.72, 10.09, 0.35], [10.34, 2.29, 1.34], [2.67, 5.43, 5.46], [8.43, 9.41, 8.58], [10.57, 0.82, 4.17], [2.56, 7.57, 1.02], [10.2, 6.36, 8.72], [6.35, 7.27, 1.48], [6.93, 5.43, 8.7], [9.55, 2.45, 6.0], [10.39, 0.02, 8.63]], "Si": [[8.41, 3.65, 5.59], [1.46, 6.46, 1.3], [0.63, 1.27, 1.27], [1.94, 6.9, 5.68], [6.28, 9.73, 4.73], [3.75, 4.86, 4.32], [10.22, 6.89, 10.24], [8.88, 2.16, 0.55], [9.67, 6.57, 5.32], [6.15, 4.66, 7.38], [2.04, 0.87, 7.01], [3.91, 4.47, 9.23], [10.26, 7.93, 2.96], [7.14, 2.91, 2.89], [8.87, 10.84, 7.98], [1.71, 3.73, 2.34], [6.31, 0.77, 1.99], [10.69, 1.14, 9.79], [9.2, 9.43, 5.16], [1.25, 3.2, 8.68], [4.41, 9.7, 9.97], [0.46, 10.63, 3.63], [3.36, 7.47, 8.33], [10.3, 1.04, 5.73]]}}, "density": {"method": "The volume that VASP's r²SCAN+rVV10 gave after the learned potential's quench.", "known_error": "It was 4% from the measured density (root mean square) in 45 oxide glasses and dense films.", "g_per_cm3": 4.38}, "thermal_conductivity": {"method": "Calculated by the harmonic theory of Allen and Feldman, in r²SCAN+rVV10 without spin, by our plane-wave PAW DFT code. That relaxed the cell's atoms again at its volume, to 0.003 eV/Å, and found its force constants by perturbation theory, at 500 eV and Γ. They were interpolated to 4×4×4 wavevectors, with the long-ranged forces of the Born charges. A mode's diffusivity sums its couplings to the others by the heat flux, and we gave that sum's delta function a Gaussian's standard deviation of 1.3 meV, which is four spacings of the lower half of the modes. The modes have Bose–Einstein statistics, and the structure is frozen at every temperature. Anharmonicity, the long free paths of sound waves, any electrons' heat and a film's interfaces are left out.", "known_error": "It usually reads low, and it failed its check on films. For about 55 bulk oxide glasses at room temperature, it gave a median 0.8 of the measured value, and 0.65 to 1.1 for eight in ten. About a quarter of those were measured as diffusivities, which we multiplied by our own heat capacities. For 19 oxide and nitride films the median was 0.8 too, but that range was 0.5 to 1.6, and it predicted the changes between one laboratory's films no better than assuming none. In–Zn and In–Ga–Zn oxides read 0.45 to 0.75, and no oxide of Hf or Zr could be checked. Other temperatures are nearly unchecked, and the cold values can be much lower still, as Si₃N₄'s was at 100 K.", "at_300_k_w_per_m_k": 0.668, "along_x_y_and_z_at_300_k_w_per_m_k": [0.624, 0.748, 0.631], "by_temperature_w_per_m_k": {"100 K": 0.339, "150 K": 0.463, "200 K": 0.552, "250 K": 0.618, "300 K": 0.668, "400 K": 0.736, "500 K": 0.778, "600 K": 0.805}}, "dielectric_response": {"method": "Perturbation theory in r²SCAN+rVV10 by our DFT code, on a shifted 2×2×2 mesh, with the ions' part from the harmonic modes at Γ. One soft mode can dominate that part in a cell.", "known_error": "These weren't themselves checked against measurements. In 356 oxide cells both constants were a median 2% above those of a method in VASP, whose static constant erred by about 25% against measured oxides. That one was 1.6 to 1.8 times too high for five of nine films with much La or Zr, and only 0.4 to 0.6 of the four highest measured constants, those of Nb₂O₅, SrTa₂O₆, LaLuO₃ and a bismuth borate.", "electronic_dielectric_constant": 3.5, "static_dielectric_constant": 15.9, "mean_born_charges_e": {"La": 4.02, "N": -2.42, "O": -2.08, "Si": 3.23}}, "run_times": ["r²SCAN+rVV10 relaxation, perturbation theory with a field and Allen–Feldman sums in our DFT code (100 atoms): 484 s on 16 vCPUs (AMD EPYC)."]}